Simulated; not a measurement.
{"formula": "Y2ScN3", "space_group": "P-3m1", "property": "point defect", "of": {"defect": "N vacancy", "site": ["N", "2d", "1/3", "2/3", 0.8458]}, "method": {"name": "HSE06 supercell at one k-point, with the atoms held where r²SCAN left them after a search in PBEsol, and corrected for its size", "program": "VASP 6.6.1, with our DFT code for the band gap and the permittivities, our DFT code for the step to the valence-band top, and pydefect 0.10.1 for the correction", "known_error": "Seven anion vacancies' levels were 0.5 eV from measured ones on average. Any check of this hybrid's levels against measurement, here or in the notes, used r²SCAN's step from the supercell's highest filled level to the valence-band top. None was repeated with the hybrid's own step, which is used here. That step is calculated in our DFT code, and is taken to be the same in VASP."}, "caution": "Some of these results are doubtful; see the notes after them.", "structure": {"cell": {"a": 3.373, "c": 8.256}, "sites": [["Y", "2d", "1/3", "2/3", 0.3266], ["Sc", "1a", 0, 0, 0], ["N", "1b", 0, 0, 0.5], ["N", "2d", "1/3", "2/3", 0.8458]], "relaxed_in": "r²SCAN", "starting_structure": "a calculated one from the Open Quantum Materials Database"}, "values": {"host_band_gap_eV": 0.99, "stable_charges": null, "transition_levels": [{"charges": "+3/+2", "above_valence_band_eV": 0.24, "below_conduction_band_eV": 0.76}, {"charges": "+2/+1", "above_valence_band_eV": null, "below_conduction_band_eV": null}, {"charges": "+1/0", "above_valence_band_eV": null, "below_conduction_band_eV": null}]}, "ground_state": {"method": "r²SCAN", "program": "our DFT code", "energy_above_hull_meV_per_atom": 51, "magnetic_order": "none"}, "notes_on_the_results": {"notes": ["Charges from +3 to +1 were calculated, in a supercell of 54 atoms whose images lie 10.1 Å apart. There, at one mean-value k-point, away from Γ, VASP relaxed six defect structures with PBEsol, and then, with r²SCAN, the best at each charge that the defect held. A relaxation stops, often at its first step in the second functional, once it is predicted to gain under 4 meV more in the first or 8 meV in the second, and that gain is counted. One that runs out of steps may have up to 50 meV left. The size correction (after Kumagai and Oba) uses a static permittivity of 67 to 70 by axis. Of two sites it is on the one that is lowest at a charge of +3, by 0.28 eV in PBEsol. Its other charges were started only there, and on another site its levels may differ.", "VASP then ran HSE06 on three of the defect's structures and on the perfect cell, with the atoms held. Those are the states that were stable in r²SCAN or might become so, and the hybrid hasn't tested any other charge. The valence-band top is the perfect cell's highest level, moved by HSE06's own step from its k-point to the true top, and the gap of 1.0 eV is HSE06's by our DFT code. The step from the perfect cell's highest filled level to the valence-band top is 0.43 eV, by two HSE06 runs in our DFT code on r²SCAN's structures: the perfect supercell at its one k-point, and the crystal's own cell on a k-mesh. Having only one k-point shifts that level, usually downwards through the exact exchange, and counting the step from it cancels that error.", "As the Fermi level rises through the gap, the defect's charge seems to go from +3 to +2, then +1, then 0. (+3/+2) lies 0.24 eV above the valence-band top and 0.76 eV below the conduction-band bottom. (+2/+1) isn't settled: at a charge of +1, a further electron may well be held like the one before it, but this method can't show by how much. (+1/0) isn't settled: at a charge of +1, a further electron may well be held like the one before it, but this method can't show by how much. It isn't known whether the defect can turn negative.", "Counting from the valence-band top, the study from r²SCAN's energies, in the same gap, has (+3/+2) at 0.28 eV; (+2/+1) not settled; (+1/0) not settled. Not all of that study's levels are settled.", "At a charge of +3, its 3 nearest Sc (at first 2.33 Å away) move about 0.25 Å outwards, and its 3 nearest Y (at first 2.41 Å away) move about 0.15 Å outwards. At a charge of +2, with one unpaired electron and 78% of the atoms' spin on three Y and three Sc, its 3 nearest Sc (at first 2.33 Å away) move about 0.15 Å outwards, and its 3 nearest Y (at first 2.41 Å away) move about 0.1 Å outwards.", "That near the valence-band top, and at so high a charge, (+3/+2) may not lie in the gap at all, given the error of the correction for the cell's size.", "These further numbers aren't settled. By HSE06's own states, at +3, +2 and +1, (+2/+1) lies 0.15 eV inside the conduction band.", "The remaining notes are on the crystal's structure and ground state.", "In r²SCAN, a gap as narrow as this crystal's is often half the real one, or less."]}, "run_times": {"this_property": ["Our DFT code, r²SCAN single point (6 atoms, 144 k-points): 4 s on 4 vCPUs (Intel Xeon 6975P-C).", "Our DFT code, HSE06 single point with band energies (6 atoms, 243 k-points, bands at 1 k-point): 21 s on 16 vCPUs (AMD EPYC).", "Our DFT code, r²SCAN single point with band energies (6 atoms, 243 k-points, bands at 4 k-points): 7 s on 4 vCPUs (Intel Xeon Platinum 8488C).", "Our DFT code, r²SCAN DFPT Γ-point phonons, permittivity and Born charges with their ground state (6 atoms, 243 k-points, 1,125-point k-mesh for the density and further k-points of its own for the field's response): 87 s on 4 vCPUs (AMD EPYC 9R45).", "pydefect, finite-size charge corrections, 12 runs: 1 to 2 s each on 4 vCPUs, summing to 23 s.", "Our DFT code, HSE06 single point of the perfect supercell for the step to the valence-band top (54 atoms, 1 k-point): 12 s on 16 vCPUs (Intel Xeon).", "Our DFT code, HSE06 single point with band edges for the step to the valence-band top (6 atoms, 243 k-points): 9 s on 16 vCPUs (Intel Xeon).", "Its runs, timed or not, include those on the perfect crystal, and the semilocal search for the defect's structures."]}}